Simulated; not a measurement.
{"formula": "Ti5NbMn4", "space_group": "P4/mmm", "property": "altermagnetism and spin splitting", "method": {"name": "r²SCAN", "program": "dft", "known_error": "Its classing of a given order agreed with a second analysis for all 137 antiferromagnets in our tests, so it is as sure as the calculated order and structure."}, "notes": ["The remaining notes are on the crystal's structure and ground state.", "r²SCAN can give a metal moments that are too large, or that the real one lacks, and can choose the wrong order."], "caution": "The crystal's structure or ground state is in some doubt; see the notes after the results.", "structure": {"cell": {"a": 3.005, "c": 15.97}, "sites": [["Ti", "1a", 0, 0, 0], ["Ti", "2g", 0, 0, 0.1932], ["Ti", "2g", 0, 0, 0.3748], ["Nb", "1d", 0.5, 0.5, 0.5], ["Mn", "2h", 0.5, 0.5, 0.0949], ["Mn", "2h", 0.5, 0.5, 0.2857]], "relaxed_in": "r²SCAN", "starting_structure": "a calculated one from the Alexandria database"}, "values": {"is_altermagnet": false, "largest_spin_moment_within_a_sphere_μB": 2.2}, "ground_state": {"method": "r²SCAN", "program": "dft", "energy_above_hull_meV_per_atom": 19, "magnetic_order": "antiferromagnetic", "kind_of_order_is_decided_in_this_method": false}, "notes_on_the_results": {"notes": ["In the calculated order, spins are parallel out to 6.78 Å, and opposed in all of the Mn2–Mn2 pairs at 6.84 Å and in none of the Mn1–Mn1 pairs at 7.37 Å. An element's sites are numbered as they come in the structure. The real crystal's pattern can be another.", "It isn't an altermagnet, since a translation takes one spin's atoms to the other's, which makes the two spins' bands the same at every k-point. None of the orders that were searched is one.", "The remaining notes are on the crystal's structure and ground state.", "The magnetic order is undecided, since the lowest states are too close to rank with confidence."]}}